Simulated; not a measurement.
{"material": "rutile TiO₂ with 1 Ga for Ti and 1 Sb for Ti in 8 formula units, in the lowest arrangement found, stress-free", "wanted": "its permittivity, soft modes and gap, as a capacitor's dielectric", "series": ["rutile TiO₂ with 1 M for Ti and 1 Sb for Ti in 8 formula units, in the lowest arrangement found, stress-free: M changes", "rutile TiO₂ with 1 Ga for Ti in 8 formula units, made neutral, in the lowest arrangement found, stress-free: what makes it neutral changes", "rutile TiO₂ with 1 Ga for Ti and 1 M for Ti in 8 formula units, in the lowest arrangement found, stress-free: M changes", "rutile TiO₂ with n times 1 Ga for Ti and 1 Sb for Ti, in the lowest arrangement found, stress-free: the share changes"], "method": "Plane-wave PAW DFT in VASP 6.6.1 (a patched build, r10), at 0 K and without spin, in a neutral periodic cell, Ti₆GaSbO₁₆. It has a cutoff of 600 eV, mostly the GW potentials, a correction for Pulay stress, and 16 k-points, moved a quarter of a step off Γ. The learned potential PET-MAD relaxed all 4 distinct arrangements of the added and missing atoms. It then searched for distortions from 37 shaken starts, and PBEsol relaxed its lowest 3 minima and went on from the lowest. Each functional relaxed the atoms and the lattice itself, and went on downhill wherever a vibration at Γ was unstable, alone or with a strain, whose stiffness was taken from the learned potential. So only distortions with this cell's period were tried. Force constants are by central differences: along all 69 directions in PBEsol, and along the soft and polar ones (11 in r²SCAN+rVV10 and 11 in the LDA) in the others, with PBEsol's between the rest. Optical permittivities and Born charges are by perturbation theory, which VASP doesn't have for meta-GGAs. So each permittivity that is labelled r²SCAN+rVV10 has that functional's structure and forces, but PBEsol's optical part and Born charges on that structure. For fields of 1 MV/cm, the atoms are relaxed at fixed strain under the field's forces on their zero-field Born charges, with the symmetry that the field leaves. Gaps are on a finer mesh through Γ. A hybrid's is for the r²SCAN+rVV10 structure, as PBEsol's gap there plus the hybrid's change from it on a coarse mesh. The dielectric-dependent hybrid is PBE0 with its share of exact exchange set to 1 over PBEsol's mean optical permittivity there. In r²SCAN+rVV10 the force on an atom of Ga has a numerical ripple as it crosses the real-space grid. That was measured by sliding the whole crystal rigidly, at one k-point, and taken off the force constants, though some of it remains in the structure and in the values in a field. ", "definitions": "Permittivities are relative and at fixed strain, for one domain with classical ions at 0 K, and have no part from moving walls, hopping defects or carriers. a, b and c are the conventional axes of the ideal rutile structure, as this cell deforms them. Where it shears them, values along a, b and c are along the three perpendicular directions that lie nearest to them. A mean is a third of the trace. A numerical range is for every force constant being 0.1 eV/Å² stiffer or softer, and a permittivity is given as over a value where a direction that carries a dipole is too flat to resolve. The permittivity between two fields is the change in electric displacement over the change in field, each applied to the relaxed cell. An axis's soft mode is the lowest transverse vibration that gives at least a tenth of the ions' permittivity along it, or else the one that gives most. Where several give about a tenth, a slight change in the forces can change which that is. A negative frequency is an imaginary one. A polar distortion is one that allows a polarisation which the ions on their ideal sites wouldn't, and may be only a dopant's off-centring. Shifts are from the nearest ideal sites, less the anions' mean shift. Their polarisation has no part from the electrons, and includes that of the atoms that move around a dopant or vacancy, which isn't ferroelectricity. Space groups hold within 0.012 Å, and coordinations are Hoppe's effective ones. A cell's framework is the bonds of the cations on Ti's sites, up to 1.3 times each one's mean length. The cell counts as its phase while it keeps most of the ideal framework's bonds, gains few others, and keeps roughly its shape, so it may be tilted, distorted, or rebuilt around a dopant.", "known_errors": ["Against measurements, where the first method is judged by marks that were set beforehand. In these checks alone, a cell with any polar distortion counts as having a 1/ε of 0, since none of the measured crystals is ferroelectric.", "1/ε of rutile, anatase, SnO₂ and GeO₂ at room temperature, in r²SCAN+rVV10, PBEsol and the LDA: 7 values are off by a mean 27%, 31% and 21%, or with signs −23%, −31% and −19% (mark 20%). That misses.", "1/ε of rutile, titanates and BaZrO₃ under 50 K, in r²SCAN+rVV10, PBEsol and the LDA: 6 values are off by a mean 32%, 49% and 31%, or with signs −27%, −49% and −2.7% (mark 20%). That misses.", "1/ε between undoped oxides or their axes, in r²SCAN+rVV10, PBEsol and the LDA: 20 changes are off by 23%, 24% and 26% of their mean size (mark 50%); the sign is right in 20, 20 and 20 of 20 (mark 80%). That passes. Scored again afterwards, with each polar cell's own permittivity: 20 changes are off by 24%, 26% and 26% of their mean size; the sign is right in 20, 19 and 20 of 20.", "1/ε with doping or alloying, in rutile, perovskites and MgO, where Al in rutile has only a sign, in r²SCAN+rVV10, PBEsol and the LDA: 7 changes are off by 132%, 122% and 136% of their mean size (mark 50%); the sign is right in 8, 5 and 7 of 10 (mark 80%). That misses. Scored again afterwards, with each polar cell's own permittivity: 7 changes are off by 62%, 72% and 63% of their mean size; the sign is right in 8, 6 and 7 of 10.", "SrTiO₃'s permittivity between ±1 MV/cm at room temperature, from a fit that is probably extrapolated, and which of two directions in rutile a field lowers more, in r²SCAN+rVV10, PBEsol and the LDA: 1 value is off by 39%, 54% and 17%, or with signs 39%, 54% and 17% (mark 30%); the sign is right in 1, 1 and 1 of 1 (mark 100%). That misses.", "Undoped oxides' soft modes at room temperature, in r²SCAN+rVV10, PBEsol and the LDA: 11 values are off by a mean 17%, 27% and 15%, or with signs −14%, −27% and −9% (mark 15%). That misses.", "Undoped oxides' lattice constants at room temperature, in r²SCAN+rVV10, PBEsol and the LDA: 12 values are off by a mean 0.2%, 0.3% and 1.2%, or with signs −0.2%, −0.3% and −1.2% (mark 0.5%). That passes.", "Undoped oxides' optical permittivity, which for the first method is PBEsol's on its structure, in r²SCAN+rVV10, PBEsol and the LDA: 7 values are off by a mean 15%, 16% and 15%, or with signs 15%, 16% and 15% (mark 10%). That misses.", "Undoped oxides' gaps, mostly optical ones, in HSE06, the dielectric-dependent hybrid, r²SCAN+rVV10, PBEsol and the LDA: 18 values are off by a mean 8%, 6%, 29%, 42% and 40%, or with signs −2.6%, 3.0%, −29%, −42% and −40% (mark 10%); 11 changes are off by 38%, 20%, 38%, 48% and 43% of their mean size (mark 50%); the sign is right in 10, 11, 10, 9 and 10 of 11 (mark 80%). That passes.", "Undoped rutile TiO₂ is much too soft here. Its permittivity in r²SCAN+rVV10 is about 270 along a and 440 along c, against a measured 90 and 167 at room temperature, and 115 and 251 at 4 K (Samara and Peercy). So it probably turns polar too readily with strain or dopants. In PBEsol even the stress-free crystal distorts, by its vibration at (½, ½, ¼), which the real one doesn't.", "A ferroelectric cell's permittivity is that of one frozen domain. So a dopant or strain that makes it more polar can lower it here, and yet raise it at room temperature, by bringing the Curie point nearer. No such permittivity has a check against measurements.", "A finer k-mesh moved a soft mode's force constant by up to 0.1 eV/Å² in rutile, anatase and SrTiO₃, which is about 3% of a permittivity of 100, and 30% of one of 1,000. Equivalent axes can differ by as much. Four cases were repeated whole on finer meshes, which moved their gaps by under 1%.", "In the first 63 repeats in Quantum ESPRESSO, with other potentials, PBEsol's 1/ε differed by a median 3%. Soft crystals differed more: KTaO₃'s permittivity was about 330 here and 2,500 there, and BaO's 109 and 75.", "A doped cell is one arrangement, and not an average over them. So the arrangement, and the cell's shape, can decide the sign of a change, and of a trend with the share.", "The learned potential slightly favours polar forms. Of the first 135 cells that were searched again from another seed, two ended lower, by 1 and 4 meV per formula unit. "], "doubts": ["Some of these results are doubtful; see the notes after them."], "static_permittivity_along_a_b_c": {"r²SCAN+rVV10": [151, 151, 125], "PBEsol": [228, 228, 182], "LDA": [109, 109, 111]}, "mean_static_permittivity": {"r²SCAN+rVV10": 142, "PBEsol": 213, "LDA": 110}, "principal_static_permittivities": {"r²SCAN+rVV10": [125, 130, 172], "PBEsol": [182, 227, 228], "LDA": [105, 111, 113]}, "optical_permittivity_along_a_b_c": {"PBEsol on the r²SCAN+rVV10 structure": [6.34, 6.34, 7.41], "PBEsol": [6.31, 6.31, 7.41], "LDA": [6.34, 6.34, 7.41]}, "along b (the most polarisable axis in PBEsol)": {"static_permittivity's_numerical_range": {"r²SCAN+rVV10": [134, 176], "PBEsol": [187, 313], "LDA": [102, 119]}, "permittivity_between_fields_of_±1_MV_per_cm": {"r²SCAN+rVV10": 122, "PBEsol": 147, "LDA": 101}, "polarisation_gained_in_each_field_uC_per_cm2": {"r²SCAN+rVV10": [10.74, 10.74], "PBEsol": [12.95, 12.95], "LDA": [8.83, 8.83]}, "energy_stored_in_each_field_J_per_cm3": {"r²SCAN+rVV10": [4.84, 4.84], "PBEsol": [5.39, 5.39], "LDA": [4.23, 4.23]}}, "soft_mode_along_a_b_c_per_cm": {"r²SCAN+rVV10": [46, 46, 105], "PBEsol": [36, 36, 88], "LDA": [69, 69, 112]}, "its_share_of_the_ions'_permittivity": {"r²SCAN+rVV10": [0.23, 0.23, 0.69], "PBEsol": [0.23, 0.23, 0.79], "LDA": [0.29, 0.29, 0.63]}, "the_cell's_lowest_and_highest_optical_vibration_per_cm": {"PBEsol": [36, 795]}, "gap_eV": {"r²SCAN+rVV10": 2.24, "PBEsol": 1.79, "LDA": 1.78, "HSE06": 3.45, "dielectric-dependent hybrid": 3.22}, "dielectric-dependent_hybrid's_share_of_exact_exchange": 0.149, "space_group": {"r²SCAN+rVV10": "Imm2, whose arrangement is itself polar", "PBEsol": "Imm2, whose arrangement is itself polar", "LDA": "Imm2, whose arrangement is itself polar"}, "a_b_c_A": {"r²SCAN+rVV10": [4.594, 4.594, 2.975], "PBEsol": [4.608, 4.608, 2.969], "LDA": [4.566, 4.566, 2.947]}, "angles_deg": {"r²SCAN+rVV10": [90.0, 90.0, 89.8], "PBEsol": [90.0, 90.0, 89.8], "LDA": [90.0, 90.0, 89.8]}, "volume_per_formula_unit_A3": {"r²SCAN+rVV10": 31.4, "PBEsol": 31.51, "LDA": 30.73}, "mean_polar_shift_of_Ti_along_a_b_c_A": {"r²SCAN+rVV10": [0.0, 0.0, -0.044], "PBEsol": [0.0, 0.0, -0.051], "LDA": [0.0, 0.0, -0.044]}, "polarisation_of_the_ions'_shifts_by_formal_charges_uC_per_cm2": {"r²SCAN+rVV10": 6.3, "PBEsol": 7.5, "LDA": 6.3}, "what_explains_them_in_r²SCAN+rVV10": {"by_element": {"Ti": {"mean_bond_A": 1.952, "shortest_bond_A": 1.861, "coordination": 5.9, "largest_shift_A": 0.13, "mean_PBEsol_born_charge_along_a_b_c_e": [5.83, 5.83, 7.17]}, "Sb": {"mean_bond_A": 1.978, "shortest_bond_A": 1.974, "coordination": 6.0, "largest_shift_A": 0.0, "mean_PBEsol_born_charge_along_a_b_c_e": [5.84, 5.84, 5.28]}, "Ga": {"mean_bond_A": 1.981, "shortest_bond_A": 1.972, "coordination": 6.0, "largest_shift_A": 0.02, "mean_PBEsol_born_charge_along_a_b_c_e": [3.86, 3.86, 4.04]}, "O": {"largest_shift_A": 0.03, "mean_PBEsol_born_charge_along_a_b_c_e": [-2.79, -2.79, -3.27]}}, "framework's_bonds": {"ideal": 48, "lost": 0, "new": 0}, "valence_edge": {"over_the_mean_potential_at_the_oxygen_cores_eV": 122.8, "elements'_shares": {"O": 0.99}}, "conduction_edge": {"over_the_mean_potential_at_the_oxygen_cores_eV": 125.04}}, "changes": {"from": "rutile TiO₂, stress-free", "1000 over the mean static permittivity": {"r²SCAN+rVV10": 3.9, "PBEsol": 2.6, "LDA": 5.0, "methods_agree_on_the_sign": "yes"}, "the permittivity between fields of ±1 MV/cm along the most polarisable axis": {"r²SCAN+rVV10": -182.0, "PBEsol": -268.0, "LDA": -171.0, "methods_agree_on_the_sign": "yes"}, "the gap, in eV": {"r²SCAN+rVV10": 0.03, "PBEsol": -0.08, "LDA": -0.06, "HSE06": 0.05, "dielectric-dependent hybrid": 0.22, "methods_agree_on_the_sign": "no"}}, "r²SCAN+rVV10_structure": {"cell_A": [[4.601, 4.601, 0.0], [4.588, -4.588, 0.0], [-4.594, -0.007, -5.95]], "fractional_positions": {"Ti": "0.3825 0.8825 0.7650; 0.1353 0.6353 0.2706; 0.2516 0.2516 0.5032; 0.0040 0.0040 0.0080; 0.7434 0.7434 0.4868; 0.5004 0.5004 0.0007", "Sb": "0.8741 0.3741 0.7481", "Ga": "0.6224 0.1224 0.2448", "O": "0.3744 0.1795 0.7487; 0.3744 0.5692 0.7487; 0.0547 0.7497 0.4994; 0.4447 0.7497 0.4994; 0.1245 0.3197 0.2490; 0.1245 0.9293 0.2490; 0.1973 0.5006 0.0012; 0.8738 0.0679 0.7476; 0.8738 0.6797 0.7476; 0.5501 0.2486 0.4973; 0.9471 0.2486 0.4973; 0.6244 0.4311 0.2488; 0.2987 0.9973 0.9945; 0.6959 0.9973 0.9945; 0.6244 0.8177 0.2488; 0.8039 0.5006 0.0012"}}, "notes_on_the_results": {"doubts": ["In PBEsol a vibration that carries a dipole is so soft that the static permittivity along b (the most polarisable axis in PBEsol) is uncertain by more than 20%.", "In r²SCAN+rVV10 and PBEsol the cell is polar, so its permittivity may be a frozen ferroelectric's, and far from that at room temperature."]}, "run_times": ["a search with the learned potential PET-MAD, 3 runs (24 atoms): 69 to 85 s each on 16 vCPUs (Intel Xeon).", "PBEsol relaxation in VASP, 14 runs (24 atoms): 66 to 431 s each on 16 vCPUs (AMD EPYC, Intel Xeon).", "PBEsol forces on displaced atoms in VASP, 6 runs (24 atoms): 510 to 1,411 s each on 16 vCPUs (AMD EPYC, Intel Xeon).", "r²SCAN+rVV10 relaxation in VASP, 4 runs (24 atoms): 572 to 1,692 s each on 16 vCPUs (AMD EPYC, Intel Xeon).", "PBEsol permittivity and Born charges by perturbation theory in VASP, 3 runs (24 atoms): 1,256 to 1,495 s each on 16 vCPUs (AMD EPYC, Intel Xeon).", "r²SCAN+rVV10 forces on displaced atoms in VASP, 5 runs (24 atoms): 653 to 1,897 s each on 16 vCPUs (AMD EPYC).", "r²SCAN+rVV10 forces on a crystal that slides across the grid in VASP, 2 runs (24 atoms): 361 to 463 s each on 16 vCPUs (AMD EPYC).", "r²SCAN+rVV10 relaxation under constant forces in VASP, 2 runs (24 atoms): 974 to 1,612 s each on 16 vCPUs (AMD EPYC).", "r²SCAN+rVV10 levels on a fine mesh in VASP (24 atoms): 493 s on 16 vCPUs (Intel Xeon).", "PBEsol relaxation under constant forces in VASP (24 atoms): 593 s on 16 vCPUs (AMD EPYC).", "PBEsol levels on a fine mesh in VASP, 4 runs (24 atoms): 271 to 558 s each on 16 vCPUs (AMD EPYC).", "LDA relaxation in VASP, 3 runs (24 atoms): 96 to 312 s each on 16 vCPUs (AMD EPYC, Intel Xeon).", "LDA forces on displaced atoms in VASP, 2 runs (24 atoms): 483 to 876 s each on 16 vCPUs (AMD EPYC).", "LDA permittivity and Born charges by perturbation theory in VASP (24 atoms): 1,619 s on 16 vCPUs (AMD EPYC).", "LDA relaxation under constant forces in VASP (24 atoms): 352 s on 16 vCPUs (AMD EPYC).", "LDA levels on a fine mesh in VASP (24 atoms): 365 s on 16 vCPUs (AMD EPYC).", "HSE06 single point in VASP, 3 runs (24 atoms): 584 to 996 s each on 32 vCPUs (AMD EPYC, Intel Xeon).", "dielectric-dependent hybrid single point in VASP (24 atoms): 897 s on 32 vCPUs (AMD EPYC).", "a search with the learned potential PET-MAD (24 atoms): 100 s on 32 vCPUs (AMD EPYC)."]}